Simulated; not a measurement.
{"formula": "Ca3Zr2SnN6", "space_group": "C2/m", "property": "relaxed structure and formation energy", "method": {"name": "r²SCAN", "program": "dft", "known_error": "On compounds other than oxides and halides in our tests, it missed measured formation enthalpies by 0.06 eV per atom and volumes by 1.6% on average. Its competing phases and elements may have used any of our builds. Put on one zero, their energies agreed within 0.13 meV per atom in nine of ten, but about one magnetic run in fifty ended in another state."}, "notes": ["A learned potential took the relaxation's first steps, and DFT finished it. No distortion of lower symmetry was looked for, except any that an order of spins or orbitals brings, so the crystal may be unstable against one.", "The values with spin–orbit coupling rest on a further run, with no atom moved. All the others leave it out.", "The hull is built from a list of measured and predicted phases of these elements, in the same method. Most of those were relaxed by a learned potential and then loosely by DFT, which in a few left the potential's cell as it was.", "In our tests the cohesive energies of 22 transition metals missed by 0.4 eV per atom on average, and a compound carries its elements' errors in proportion.", "A label such as Ca1 counts that element's sites, in the structure's order.", "Our list of phases has no other structure of this formula, so none was compared.", "The gap in r²SCAN is typically 20 to 30% too narrow, by our tests."], "values": {"formation_energy_eV_per_atom": -1.331, "energy_above_hull_meV_per_atom": 48, "cohesive_energy_eV_per_atom": 5.47, "band_gap_eV": 1.41, "gap_is_direct": false, "least_direct_gap_eV": 1.88, "density_g_per_cm3": 5.28, "volume_Å3_per_atom": 13.25, "magnetic_order": "none", "formation_energy_with_spin_orbit_eV_per_atom": -1.33, "band_gap_with_spin_orbit_eV": 1.39, "least_direct_gap_with_spin_orbit_eV": 1.87, "dimensions_of_bonding": 3, "is_polar": false, "nearest_neighbours_Å": {"Zr–N": 2.25, "Sn–N": 2.29, "Ca–N": 2.46}, "neighbours": {"Ca1": "6 N (2 at 2.46 and 4 at 2.49 Å) [CaN₆ octahedron, angles 83 to 97°]", "Ca2": "6 N (2 at 2.46, 2 at 2.48 and 2 at 2.49 Å) [CaN₆ octahedron, angles 83 to 97°]", "Zr": "6 N (4 at 2.25 and 2 at 2.26 Å), 3 Sn (1 at 3.30 and 2 at 3.31 Å) and 3 Zr at 3.31 Å [ZrN₆ octahedron, angles 86 to 94°]", "Sn": "6 N at 2.29 Å and 6 Zr (2 at 3.30 and 4 at 3.31 Å) [SnN₆ octahedron, angles 86 to 94°]", "N1": "2 Zr at 2.26 Å, 1 Sn at 2.29 Å and 3 Ca (1 at 2.46 and 2 at 2.48 Å)", "N2": "2 Zr at 2.25 Å, 1 Sn at 2.29 Å and 3 Ca (1 at 2.46 and 2 at 2.49 Å)"}, "shortest_distances_of_other_pairs_Å": {"Ca–Ca": 3.3, "Ca–Sn": 3.39, "Ca–Zr": 3.39}, "lowest_mixture_of_other_formulas": [{"formula": "CaZrN2", "space_group": "R-3m", "share_of_atoms": 0.667, "formation_energy_eV_per_atom": -1.767, "structure_is_from": "the Materials Project"}, {"formula": "CaSnN2", "space_group": "R-3m", "share_of_atoms": 0.333, "formation_energy_eV_per_atom": -0.604, "structure_is_from": "Alexandria"}], "energy_above_that_mixture_meV_per_atom": 48}, "structure": {"cell": {"a": 5.729, "b": 9.921, "c": 5.914, "beta": 108.83}, "sites": [["Ca", "2a", 0, 0, 0], ["Ca", "4g", 0, 0.3338, 0], ["Zr", "4h", 0, 0.1669, 0.5], ["Sn", "2d", 0, 0.5, 0.5], ["N", "4i", 0.235, 0, 0.7184], ["N", "8j", 0.2413, 0.3311, 0.7174]], "relaxed_in": "r²SCAN", "before_relaxation": {"source": "a calculated one from the Alexandria database", "space_group": "C2/m", "cell": {"a": 5.775, "b": 10.002, "c": 5.954, "beta": 108.87}, "sites": [["Ca", "2a", 0, 0, 0], ["Ca", "4g", 0, 0.3336, 0], ["Zr", "4h", 0, 0.1668, 0.5], ["Sn", "2d", 0, 0.5, 0.5], ["N", "4i", 0.2346, 0, 0.7201], ["N", "8j", 0.2422, 0.3307, 0.7188]]}}, "notes_on_the_results": {"notes": ["Through its 6 N, each Ca shares edges with 6 Ca, 4 Zr and 2 Sn, and corners with 4 Zr and 2 Sn. Through its 6 N, Zr shares edges with 6 Ca, 3 Zr and 3 Sn, and corners with 6 Ca. Through its 6 N, Sn shares edges with 6 Ca and 6 Zr, and corners with 6 Ca.", "The formation energy is relative to fcc Ca, ω-Zr (lower in r²SCAN than its usual form), grey Sn and N₂ molecules.", "No moments survive from a start with parallel spins.", "The band gap is indirect, from Γ to the zone-boundary point k = (0, 1, 0). The least direct gap lies at the zone-boundary point k = (0, 1, 0). Here k is in the reciprocal axes of the conventional cell."]}, "run_times": {"relaxation_and_ground_state": ["The learned potential PET-MAD, first guess at the structure, which DFT may not use (12 atoms): 12 s on 4 vCPUs (AMD EPYC).", "r²SCAN single point, 3 runs (12 atoms): from 6 s (36 k-points) to 20 s (252 k-points) on 4 vCPUs (AMD EPYC), summing to 42 s.", "r²SCAN relaxation (12 atoms, 63 k-points, 5 steps): 14 s on 4 vCPUs (AMD EPYC).", "r²SCAN single point with band energies (12 atoms, 63 k-points, bands at 136 k-points): 11 s on 16 vCPUs (AMD EPYC).", "r²SCAN single point with band energies (12 atoms, 63 k-points, bands at 30 k-points): 11 s on 4 vCPUs (AMD EPYC).", "r²SCAN+SOC single point with band energies (12 atoms, 36 k-points, bands at 11 k-points): 8 s on 16 vCPUs (AMD EPYC).", "Together these used 10 vCPU-minutes."]}}